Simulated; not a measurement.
{"formula": "Ti3TaO8", "space_group": "P2", "property": "a calculation that gave no result", "of": {"calculation": "magnetocrystalline anisotropy", "settings": {"functional": "r2SCAN", "self-consistent": false}}, "method": {"name": "magnetocrystalline anisotropy, for the crystal as relaxed in r²SCAN+U (U = 1.4 eV on Ti)", "program": "dft"}, "notes": ["The remaining notes are on the crystal's structure and ground state.", "r²SCAN+U can choose the wrong magnetic order, or give one to a crystal that really has none.", "A U can give moments to a compound with one d electron that really has none, as it does the metal SrVO₃, and VO₂, whose ions really pair."], "caution": "The crystal's structure or ground state is in some doubt; see the notes after the results.", "structure": {"cell": {"a": 4.623, "b": 5.563, "c": 5.018, "beta": 89.86}, "sites": [["Ti", "1a", 0, 0, 0], ["Ti", "1b", 0, 0.6707, 0.5], ["Ti", "1c", 0.5, 0.5157, 0], ["Ta", "1d", 0.5, 0.1718, 0.5], ["O", "2e", 0.228, 0.9576, 0.653], ["O", "2e", 0.2316, 0.7202, 0.1723], ["O", "2e", 0.2813, 0.2303, 0.172], ["O", "2e", 0.2695, 0.4651, 0.6709]], "relaxed_in": "r²SCAN+U (U = 1.4 eV on Ti)", "starting_structure": "a guess, made by putting other elements into another crystal's structure, and relaxing or resizing it with learned potentials"}, "ground_state": {"method": "r²SCAN+U", "program": "dft", "energy_above_hull_meV_per_atom": 13, "magnetic_order": "ferromagnetic", "kind_of_order_is_decided_in_this_method": false}, "notes_on_the_results": {"notes": ["The anisotropy is not settled, since r²SCAN loses the gap that the crystal has in its ground state; and since the spins' response to spin–orbit coupling could not be solved in second variation. The finest k-mesh has 350 points, with a smearing of 0.1 eV.", "The remaining notes are on the crystal's structure and ground state.", "The magnetic order is undecided, since the lowest states are too close to rank with confidence.", "The gap depends on the order: in r²SCAN+U and on the same k-points, another state, with opposed spins and no net moment, has a gap that is 0.08 eV wider."]}, "run_times": {"this_calculation": ["r²SCAN single point with force-theorem magnetic anisotropy, stopped by an error (12 atoms, 108 k-points, spin-polarised): 36 s on 16 vCPUs (AMD EPYC).", "r²SCAN single point (12 atoms, 108 k-points, spin-polarised): 75 s on 4 vCPUs (AMD EPYC).", "r²SCAN single point, 2 runs (12 atoms, 350 k-points, spin-polarised): 39 to 54 s each on 16 vCPUs (AMD EPYC).", "pymatgen, Ewald sums of magnetic dipoles: 1 s on 4 vCPUs (Intel Xeon).", "Together these used 39 vCPU-minutes."]}}